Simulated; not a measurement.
{"formula": "SiO2", "space_group": "P-1", "property": "surface energy and band edges", "of": {"face": "(0 1 0)", "terminations": ["O, with Si at 0.17 Å and O at 0.46 Å beneath it as cut", "O, with Si at 0.25 Å and O at 1.04 Å beneath it as cut"]}, "method": {"name": "r²SCAN on a slab", "program": "dft"}, "notes": ["The cut parts a slightly buckled plane of atoms, and a face that ends in the whole plane can have very different values.", "The cut breaks 5.4 Si–O (1.61 Å) bonds per nm², for the two new faces together.", "The slab's two sides differ, so its energy and stress are their means, and any pair of numbers is in the order of the terminations.", "The slab is bare and stoichiometric. A learned potential (PET-OMat) chose its cut.", "The remaining notes are on the crystal's structure and ground state.", "The gap in r²SCAN is typically 20 to 30% too narrow, by our tests."], "caution": "Some of these results are doubtful; see the notes after them.", "structure": {"cell": {"a": 5.032, "b": 12.697, "c": 14.832, "alpha": 103.11, "beta": 91.11, "gamma": 100.7}, "sites": [["Si", "2i", 0.1125, 0.097, 0.1444], ["Si", "2i", 0.1384, 0.1469, 0.9427], ["Si", "2i", 0.2225, 0.5282, 0.3913], ["Si", "2i", 0.2284, 0.5822, 0.8704], ["Si", "2i", 0.2994, 0.7154, 0.0724], ["Si", "2i", 0.3289, 0.7824, 0.7717], ["Si", "2i", 0.341, 0.5578, 0.1988], ["Si", "2i", 0.3392, 0.6112, 0.5965], ["O", "2i", 0.0174, 0.7586, 0.0744], ["O", "2i", 0.0179, 0.0318, 0.8704], ["O", "2i", 0.0524, 0.8291, 0.7829], ["O", "2i", 0.0946, 0.4584, 0.1505], ["O", "2i", 0.0992, 0.5223, 0.6245], ["O", "2i", 0.1011, 0.1331, 0.0473], ["O", "2i", 0.2873, 0.6168, 0.49], ["O", "2i", 0.2972, 0.617, 0.9812], ["O", "2i", 0.3173, 0.5885, 0.3098], ["O", "2i", 0.3343, 0.6674, 0.1625], ["O", "2i", 0.331, 0.6876, 0.828], ["O", "2i", 0.3533, 0.7319, 0.6627], ["O", "2i", 0.3768, 0.427, 0.3903], ["O", "2i", 0.3778, 0.4828, 0.8253], ["O", "2i", 0.4203, 0.1178, 0.1867], ["O", "2i", 0.4558, 0.1826, 0.9276]], "relaxed_in": "r²SCAN", "starting_structure": "a calculated one from the Materials Project", "slab": {"atoms": 96, "thickness_A": 24.3, "surface_cell": {"a": 5.03, "b": 14.83, "gamma": 88.9}}}, "values": {"mean_surface_energy_J_per_m2": null, "ionisation_energy_eV": null, "electron_affinity_eV": null}, "ground_state": {"method": "r²SCAN", "program": "dft", "energy_above_hull_meV_per_atom": 16, "magnetic_order": "none"}, "notes_on_the_results": {"notes": ["As cut, the slab has an electric field inside, from a polar cut or from charge that passes between its sides, and it wasn't relaxed. Another termination of this face needn't have one. Such a field tilts a slab's levels, and makes its energy depend on its thickness. So its figures are unreliable, and none is given as a value.", "The remaining notes are on the crystal's structure and ground state.", "The crystal lies 16 meV per atom above another structure of this formula, a measured one (COD 9005017) in space group P3_221."], "on_the_method": {"known_error": "None applies, since it gives no value."}}, "run_times": {"this_property": ["The learned potential PET-OMat, first guess at the structure, which DFT may not use (48 atoms): 20 s on 4 vCPUs (Intel Xeon).", "The learned potential PET-OMat, screening and relaxations of candidate slabs, 4 runs: from 4.0 min (at most 128 atoms, 1 face) to 17 min (at most 200 atoms, 6 faces) on 16 vCPUs, summing to 42 min.", "r²SCAN relaxation in a fixed cell, 7 runs (cell with vacuum): from 20 s (48 atoms, 8 k-points, 5 steps) to 2.7 min (96 atoms, 8 k-points, 7 steps) on 16 vCPUs, summing to 6.9 min.", "r²SCAN single point, 16 runs: from 9 s (48 atoms, 16 k-points) to 4.0 min (48 atoms, 264 k-points) on 16 vCPUs, summing to 12 min.", "r²SCAN single point with band energies, 5 runs: from 7 s (48 atoms, 8 k-points, bands at 1 k-point) to 1.9 min (96 atoms, 8 k-points, bands at 22 k-points, cell with vacuum) on 16 vCPUs, summing to 4.9 min.", "HSE06 single point (48 atoms, 8 k-points): 38 s on 32 vCPUs (Intel Xeon).", "HSE06 single point, 3 runs (48 atoms, 3 k-points, cell with vacuum): 26 to 34 s each on 16 vCPUs (AMD EPYC), summing to 93 s.", "Together these used 18 vCPU-hours.", "These runs were for 5 cuts of its faces together."]}}